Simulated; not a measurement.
{"formula": "K3Sr2NpO6", "space_group": "C2/m", "property": "magnetic ground state among collinear orders", "method": {"name": "r²SCAN", "program": "dft", "known_error": "On compounds of Ce, Yb and the actinides in our tests, it told rightly whether a magnet has a net moment or is an antiferromagnet in 29 of 41, and gave moments to 30 of 43 that have no magnetic order."}, "notes": ["The moments are spins alone, and a site's is that within a sphere whose radius is about 0.4 of its atom's shortest bond.", "A label such as O1 counts that element's sites, in the structure's order.", "The values with spin–orbit coupling rest on a further run, with no atom moved and the spins started along c. All the others leave it out. A small change in an actinide's spin doesn't show that the coupling matters little.", "A partly filled 5f shell has several states in r²SCAN, and a calculation can end in one that is up to 0.1 eV per atom above the lowest, with another gap and another ranking of the magnetic orders.", "The moments on neptunium are the spins alone, without the orbital moment, which opposes the spin and is usually as large or larger. The real moments on neptunium, and their order, may be quite different, or they may vanish.", "r²SCAN puts the filled 5f levels of neptunium too high and the empty ones too low, so the real gap may be much wider than r²SCAN's, as it was by 1.5 to 2 eV in our tests of three dioxides.", "With spin–orbit coupling a gap in r²SCAN is usually too narrow, so it needn't be nearer the real one than the gap without."], "caution": "Some of these results are doubtful; see the notes after them.", "values": {"magnetic_order": "ferromagnetic", "kind_of_order_is_decided_in_this_method": false, "net_moment_μB_per_formula_unit": 2.0, "magnetisation_T": 0.11, "site_moments_μB": {"Np": 1.85, "O1": -0.04, "O2": -0.03}, "with_spin_orbit": {"sizes_of_spin_moments_μB": {"Np": 1.71}, "net_spin_moment_μB_per_formula_unit": 1.88}, "without_it_on_the_same_k_points": {"sizes_of_spin_moments_μB": {"Np": 1.85}, "net_spin_moment_μB_per_formula_unit": 2.0}, "list_of_orders": [{"order": "parallel spins", "energy_meV_per_magnetic_atom": 0}, {"order": "spins opposed in none of the Np–Np pairs at 6.26 Å and all at 6.52 Å", "energy_meV_per_magnetic_atom": 0.1}, {"order": "spins opposed in half of the Np–Np pairs at 6.26 Å and none at 6.52 Å", "energy_meV_per_magnetic_atom": 0.2}, {"order": "spins opposed in half of the Np–Np pairs at 6.26 Å and all at 6.52 Å", "energy_meV_per_magnetic_atom": 0.3}, {"order": "spins opposed in all of the Np–Np pairs at 6.26 Å and none at 6.52 Å", "energy_meV_per_magnetic_atom": 0.5}]}, "structure": {"cell": {"a": 6.284, "b": 10.835, "c": 6.516, "beta": 108.7}, "sites": [["K", "2a", 0, 0, 0], ["K", "4g", 0, 0.3332, 0], ["Sr", "4h", 0, 0.1669, 0.5], ["Np", "2d", 0, 0.5, 0.5], ["O", "4i", 0.2736, 0, 0.6906], ["O", "8j", 0.2117, 0.3549, 0.6942]], "relaxed_in": "r²SCAN", "starting_structure": "a calculated one from the Alexandria database"}, "ground_state": {"method": "r²SCAN", "program": "dft", "energy_above_hull_meV_per_atom": 0}, "notes_on_the_results": {"notes": ["By their coarse meshes of k-points, the list's energies can be several meV off.", "The lowest orders that were compared lie within 1 meV per magnetic atom of each other, so in this method the crystal would order only below about 10 K, if at all, unless other pairs of spins couple more strongly.", "The magnetic order is undecided, since the lowest states are too close to rank with confidence. One of them has opposed spins and no net moment, and the values are for another.", "This is the lowest state found from seven collinear starts. The list's distances and energies, per Np, are from rougher runs with fewer k-points, on the structure relaxed from parallel spins. With the full k-points, and relaxed only where that promised a gain, the best other state lies 0.1 meV per Np higher. In the rougher runs, an opposed order at +0.3 meV per Np has a gap in r²SCAN that is 0.09 eV wider than parallel spins'. The list leaves out further states, from +0.6 up."]}}